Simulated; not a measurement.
{"formula": "Pd12SnSb3", "space_group": "P4/mmm", "property": "relaxed structure and formation energy", "method": {"name": "r²SCAN", "program": "dft", "known_error": "On alloys and other crystals with few anions or none in our tests, it missed measured formation enthalpies by 0.05 eV per atom and volumes by 1.5% on average. Its competing phases and elements may have used any of our builds. Put on one zero, their energies agreed within 0.13 meV per atom in nine of ten, but about one magnetic run in fifty ended in another state."}, "notes": ["A learned potential took the relaxation's first steps, and DFT finished it. No distortion of lower symmetry was looked for, except any that an order of spins or orbitals brings, so the crystal may be unstable against one.", "The values with spin–orbit coupling rest on a further run, with no atom moved. All the others leave it out.", "The hull is built from a list of measured and predicted phases of these elements, in the same method. Most of those were relaxed by a learned potential and then loosely by DFT, which in a few left the potential's cell as it was.", "In our tests the cohesive energies of 22 transition metals missed by 0.4 eV per atom on average, and a compound carries its elements' errors in proportion.", "The states at the Fermi level are averaged over about 0.1 eV.", "A label such as Pd1 counts that element's sites, in the structure's order.", "The formation energy is relative to fcc Pd (ferromagnetic in r²SCAN, unlike the real metal; the moments lower that metal by about 10 meV per Pd atom), grey Sn and rhombohedral Sb.", "Our list of phases has no other structure of this formula, so none was compared.", "r²SCAN puts grey tin, the reference for Sn, about 0.1 eV per atom too far below white tin, the metal (against the real difference in Mehl et al., arXiv:2010.07168). So a metal's formation energy can be about 0.1 eV too high for each Sn atom, as our fit to measured intermetallics also finds, with a wide scatter. That changes its energy above the hull only where elemental Sn is a competing phase."], "values": {"formation_energy_eV_per_atom": -0.389, "energy_above_hull_meV_per_atom": 55, "cohesive_energy_eV_per_atom": 4.15, "band_gap_eV": 0.0, "states_at_fermi_level_per_eV_per_atom": 0.64, "unenhanced_sommerfeld_coefficient_mJ_per_K2_per_mol_of_atoms": 1.5, "density_g_per_cm3": 11.28, "volume_Å3_per_atom": 16.2, "magnetic_order": "none", "formation_energy_with_spin_orbit_eV_per_atom": -0.383, "band_gap_with_spin_orbit_eV": 0.0, "states_at_fermi_level_with_spin_orbit_per_eV_per_atom": 0.64, "dimensions_of_bonding": 3, "is_polar": false, "nearest_neighbours_Å": {"Pd–Pd": 2.83, "Pd–Sb": 2.83, "Pd–Sn": 2.83}, "neighbours": {"Pd1": "8 Pd at 2.83 Å and 4 Sn at 2.84 Å [cuboctahedron]", "Pd2, Pd3 and Pd5": "4 Sb at 2.84 to 2.85 Å and 8 Pd at 2.83 to 2.85 Å [cuboctahedron]", "Pd4": "2 Sb at 2.83 Å, 8 Pd (2 at 2.83, 4 at 2.84 and 2 at 2.85 Å) and 2 Sn at 2.83 Å [cuboctahedron]", "Sn": "12 Pd (8 at 2.83 and 4 at 2.84 Å) [cuboctahedron]", "Sb1 and Sb2": "12 Pd at 2.83 to 2.85 Å [cuboctahedron]"}, "shortest_distances_of_other_pairs_Å": {"Sn–Sb": 3.99}, "lowest_mixture_of_other_formulas": [{"formula": "Pd20Sb7", "space_group": "R-3", "share_of_atoms": 0.675, "formation_energy_eV_per_atom": -0.439, "structure_is_from": "the Materials Project"}, {"formula": "Pd3Sn", "space_group": "Pm-3m", "share_of_atoms": 0.25, "formation_energy_eV_per_atom": -0.5, "structure_is_from": "the Materials Project"}, {"formula": "Pd5Sb", "space_group": "C2/m", "share_of_atoms": 0.075, "formation_energy_eV_per_atom": -0.315, "structure_is_by_analogy": true}], "energy_above_that_mixture_meV_per_atom": 55}, "structure": {"cell": {"a": 4.018, "c": 16.052}, "sites": [["Pd", "1a", 0, 0, 0], ["Pd", "1b", 0, 0, 0.5], ["Pd", "2g", 0, 0, 0.2503], ["Pd", "4i", 0, 0.5, 0.1246], ["Pd", "4i", 0, 0.5, 0.3747], ["Sn", "1c", 0.5, 0.5, 0], ["Sb", "1d", 0.5, 0.5, 0.5], ["Sb", "2h", 0.5, 0.5, 0.2487]], "relaxed_in": "r²SCAN", "before_relaxation": {"source": "a calculated one from the Alexandria database", "space_group": "P4/mmm", "cell": {"a": 4.061, "c": 16.14}, "sites": [["Pd", "1a", 0, 0, 0], ["Pd", "1b", 0, 0, 0.5], ["Pd", "2g", 0, 0, 0.2502], ["Pd", "4i", 0, 0.5, 0.1246], ["Pd", "4i", 0, 0.5, 0.3748], ["Sn", "1c", 0.5, 0.5, 0], ["Sb", "1d", 0.5, 0.5, 0.5], ["Sb", "2h", 0.5, 0.5, 0.2489]]}}, "notes_on_the_results": {"notes": ["No lower state came from starting with parallel spins."]}, "run_times": {"relaxation_and_ground_state": ["The learned potential PET-MAD, first guess at the structure, which DFT may not use (16 atoms): 12 s on 4 vCPUs (Intel Xeon).", "r²SCAN single point, 4 runs (16 atoms): from 20 s (144 k-points, light settings) to 41 s (144 k-points, spin-polarised, light settings) on 4 vCPUs (Intel Xeon), summing to 2.0 min.", "r²SCAN single point (16 atoms, 864 k-points): 36 s on 16 vCPUs (Intel Xeon).", "r²SCAN relaxation (16 atoms, 243 k-points, 5 steps): 17 s on 16 vCPUs (Intel Xeon).", "r²SCAN single point with band energies (16 atoms, 196 k-points, bands at 103 k-points): 35 s on 16 vCPUs (Intel Xeon).", "r²SCAN single point with density of states (16 atoms, 98 k-points, 784-point k-mesh for the density of states): 28 s on 16 vCPUs (Intel Xeon).", "r²SCAN+SOC single point with density of states (16 atoms, 98 k-points, 784-point k-mesh for the density of states): 48 s on 16 vCPUs (Intel Xeon).", "Together these used 53 vCPU-minutes."]}}